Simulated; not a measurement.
{"formula": "C12H28O4P2Se4", "space_group": "P-1", "property": "spin–orbit splittings at the band edges", "method": {"name": "r²SCAN with spin–orbit coupling", "program": "dft", "known_error": "In our tests on 11 semiconductors with no atom heavier than tellurium, r²SCAN's split-off energies were typically 5% under the measured ones (in Carrier and Wei, arXiv:cond-mat/0403409), while its gaps are usually too narrow, and its spin splittings have had only one test against measurement (Sakano et al., arXiv:1205.3005)."}, "notes": ["The bands, and so the gap, were made self-consistent with spin–orbit coupling, with no atom moved.", "The crystal has an inversion, which with time reversal keeps every level twofold, so no band's spins are split.", "Coordinates of k are in the reciprocal axes of the conventional cell.", "The remaining notes are on the crystal's structure and ground state.", "In a crystal of molecules, the gap in r²SCAN+rVV10 was typically 35 to 45% narrower than by G₀W₀ in our tests."], "values": {"r²SCAN_gap_without_the_coupling_eV": 2.58, "r²SCAN_gap_with_the_coupling_eV": 2.56, "valence_top_at": "Γ", "conduction_bottom_at": "near k = (0.08, −0.17, 0.25)", "valence_spin_splitting_meV": 0, "valence_spin_splitting_coefficient_α_eV_Å": 0, "conduction_spin_splitting_meV": 0, "conduction_spin_splitting_coefficient_α_eV_Å": 0}, "structure": {"cell": {"a": 8.213, "b": 8.388, "c": 8.487, "alpha": 98.19, "beta": 112.22, "gamma": 93.13}, "sites": [["C", "2i", 0.1198, 0.0203, 0.3782], ["C", "2i", 0.1239, 0.4297, 0.8197], ["C", "2i", 0.2175, 0.6213, 0.6558], ["C", "2i", 0.2447, 0.217, 0.2413], ["C", "2i", 0.2481, 0.0528, 0.2946], ["C", "2i", 0.2423, 0.5782, 0.8295], ["H", "2i", -0.015, 0.0319, 0.2912], ["H", "2i", -0.0154, 0.4454, 0.7531], ["H", "2i", 0.0812, 0.6453, 0.5888], ["H", "2i", 0.1136, 0.2271, 0.1464], ["H", "2i", 0.1251, 0.8991, 0.4113], ["H", "2i", 0.1552, 0.1088, 0.4969], ["H", "2i", 0.1452, 0.4059, 0.9486], ["H", "2i", 0.1542, 0.3245, 0.7483], ["H", "2i", 0.245, 0.5204, 0.5767], ["H", "2i", 0.2746, 0.3113, 0.3543], ["H", "2i", 0.3069, 0.7281, 0.6694], ["H", "2i", 0.3431, 0.2375, 0.1865], ["H", "2i", 0.3824, 0.0365, 0.3795], ["H", "2i", 0.3815, 0.5651, 0.9021], ["P", "2i", 0.3187, 0.8, 0.1142], ["O", "2i", 0.1948, 0.9308, 0.1352], ["O", "2i", 0.1952, 0.7172, 0.9241], ["Se", "2i", 0.4133, 0.6564, 0.3032], ["Se", "2i", 0.4349, 0.0783, 0.8872]], "relaxed_in": "r²SCAN+rVV10", "starting_structure": "a measured one from the Crystallography Open Database"}, "ground_state": {"method": "r²SCAN+rVV10", "program": "dft", "energy_above_hull_meV_per_atom": 81, "magnetic_order": "none"}, "notes_on_the_results": {"notes": ["Without the coupling, neither edge is a threefold level that lies clear of the other bands, so no split-off energy is given."]}, "run_times": {"this_property": ["r²SCAN single point, 2 runs (50 atoms): 11 s (3×3×3 k-mesh) and 46 s (96 k-points) on 16 vCPUs (Intel Xeon).", "r²SCAN single point with band energies, 3 runs (50 atoms, 3×3×3 k-mesh): from 15 s (bands at 15 k-points) to 36 s (bands at 106 k-points) on 16 vCPUs, summing to 68 s.", "r²SCAN+SOC single point with band energies (50 atoms, 3×3×3 k-mesh, with a search for the band edges over many further k-points): 39 s on 16 vCPUs (Intel Xeon).", "Together these used 44 vCPU-minutes."]}}